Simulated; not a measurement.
{"formula": "Cr2F7", "space_group": "Imma", "property": "refractive index and optical absorption", "method": {"name": "r²SCAN+U by independent particles, moved to HSE06's gap, without excitons, local fields, phonons or spin–orbit coupling", "program": "dft", "known_error": "We have no test on magnets, and in our tests on 54 other crystals with direct gaps over 1.2 eV, it missed the refractive index measured below the gap by 3% on average."}, "notes": ["The onsets share the error of HSE06's gap. In our tests on 44 magnetic insulators of 3d metals, HSE06 missed the measured gap, mostly an edge of absorption, by 0.7 eV on average, and was usually too wide.", "The remaining notes are on the crystal's structure and ground state.", "In our tests on five chlorides and bromides, the gap in r²SCAN with a U was up to 1.5 eV too narrow. We have tested no fluoride, whose gap may be several eV too narrow.", "r²SCAN+U can choose the wrong magnetic order, or give one to a crystal that really has none."], "caution": "Some of these results are doubtful; see the notes after them.", "structure": {"cell": {"a": 7.162, "b": 10.532, "c": 6.381}, "sites": [["Cr", "4a", 0, 0, 0], ["Cr", "4c", 0.25, 0.25, 0.25], ["F", "4e", 0, 0.25, 0.3508], ["F", "8h", 0, 0.0372, 0.7345], ["F", "16j", 0.1863, 0.1235, 0.047]], "relaxed_in": "r²SCAN+U (U = 1 eV on Cr)", "starting_structure": "a guess, made by putting other elements into another crystal's structure, and relaxing or resizing it with learned potentials"}, "values": {"refractive_index_at_long_wavelengths": 1.6, "electronic_permittivity": 2.58, "refractive_index_at_589_nm": 1.63, "refractive_index_at_589_nm_by_polarisation": {"along a": 1.56, "along b": 1.59, "along c": 1.75}, "birefringence_at_long_wavelengths": 0.163, "birefringence_at_589_nm": 0.184, "abbe_number": 27, "onset_of_direct_absorption_at_1_per_μm_eV": 3.55, "onset_above_band_gap_eV": 0.52, "onset_of_direct_absorption_at_10_per_μm_eV": 5.13, "direct_absorption_at_589_nm_per_μm": 0, "efficiency_of_an_ideal_solar_cell_0.5_μm_thick_by_direct_absorption_percent": 1.3}, "ground_state": {"method": "r²SCAN+U", "program": "dft", "energy_above_hull_meV_per_atom": 26, "magnetic_order": "antiferromagnetic"}, "notes_on_the_results": {"notes": ["Every transition is moved up by 2.02 eV, which makes the least direct gap 3.04 eV, as in HSE06. That is also its band gap, to within 0.02 eV.", "The transition across r²SCAN+U's least direct gap is forbidden or nearly so: its Kane energy 2|p|²/m is under 0.01 eV. No transition at that point up to 3.0 eV higher has a mean Kane energy of 1 eV.", "Direct absorption that is under 1 per μm, but can still matter in a thick piece, begins at the least direct gap of 3.04 eV.", "Some polarisation reaches 1 per μm at 3.36 eV, and at 3.57 eV all of them do, a spread of 0.21 eV. By axis, it is first reached at 3.56 eV along a, 3.36 eV along b and 3.56 eV along c. In between, the strongest absorption falls back to 0.11 per μm, at 3.51 eV.", "Up to 10 eV, the mean ε₂, smoothed, has peaks of 0.30 at 3.6 eV, 3.9 at 5.2 eV, 2.4 at 7.0 eV and 2.6 at 8.1 eV.", "Sunlight (AM1.5G) offers 1.7 mA/cm² above the band gap of 3.03 eV, of which a film 500 nm thick on a mirror, with no reflection at its front, absorbs 0.5. With only the radiative loss of a perfect absorber with that gap, a film's efficiency would be 1.3%. That is as uncertain as the absorption near the edge.", "The shift exceeds the gap that it corrects, so the strength of the absorption near the edge is uncertain. Where that absorption is strong, the index is uncertain too, even at long wavelengths. In a magnet one shift for all transitions is crude, and those within an ion's own shell, which colour many such crystals, are missing.", "The order of its spins splits polarisations that the given structure makes alike, so the spread of the onsets is unsure, and the birefringence may owe something to that order.", "The remaining notes are on the crystal's structure and ground state.", "Another structure of this formula, one built by analogy with a form of Mn₂F₇, in space group P2_1, lies 19 meV per atom below the crystal."]}, "run_times": {"this_property": ["HSE06 single point with band energies (36 atoms, 18 k-points, bands at 6 k-points, spin-polarised): 2.9 min on 16 vCPUs (AMD EPYC).", "r²SCAN+U single point with independent-particle optics, 2 runs (36 atoms, 80 k-points, spin-polarised): 2.3 min (1 k-point for the optics, 86 empty bands) and 50 min (145 empty bands) on 16 vCPUs (AMD EPYC).", "Together these used 15 vCPU-hours."]}}